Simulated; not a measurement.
{"formula": "MgBeTe2", "space_group": "Pmn2_1", "property": "refractive index and optical absorption", "method": {"name": "r²SCAN+rVV10 by independent particles, moved to HSE06's gap, without excitons, local fields, phonons or spin–orbit coupling", "program": "dft", "known_error": "In our tests on 54 crystals with direct gaps over 1.2 eV, it missed the refractive index measured below the gap by 3% on average, while Abbe numbers were about a quarter too high, and absorption near the edge was often only half the measured."}, "notes": ["If p, d or f levels of Te form a band edge, spin–orbit coupling mixes them, which can brighten a weak or forbidden transition, though not one that parity forbids, and can shrink the spread between polarisations.", "The onsets share the error of HSE06's gap. In our tests on 150 semiconductors to which it gave 1 to 4 eV, HSE06 missed the measured gap by 0.3 eV on average, and was up to about 1 eV too narrow in ionic ones.", "The remaining notes are on the crystal's structure and ground state.", "The gap in r²SCAN+rVV10 is typically 20 to 30% too narrow, by our tests.", "With spin–orbit coupling a gap in r²SCAN+rVV10 is usually too narrow, so it needn't be nearer the real one than the gap without."], "caution": "Some of these results are doubtful; see the notes after them.", "structure": {"cell": {"a": 4.21, "b": 8.663, "c": 6.021}, "sites": [["Mg", "2a", 0, 0.1397, 0], ["Be", "2a", 0, 0.6099, 0.0027], ["Te", "2a", 0, 0.3987, 0.2755], ["Te", "2a", 0, 0.8535, 0.2079]], "relaxed_in": "r²SCAN+rVV10", "starting_structure": "a calculated one from the Alexandria database"}, "values": {"refractive_index_at_long_wavelengths": 2.45, "electronic_permittivity": 5.99, "refractive_index_at_589_nm": 2.59, "refractive_index_at_589_nm_by_polarisation": {"along a": 2.58, "along b": 2.61, "along c": 2.59}, "birefringence_at_long_wavelengths": 0.026, "birefringence_at_589_nm": 0.032, "abbe_number": null, "onset_of_direct_absorption_at_1_per_μm_eV": 3.74, "onset_above_band_gap_eV": 1.03, "onset_of_direct_absorption_at_10_per_μm_eV": 4.16, "direct_absorption_at_589_nm_per_μm": 0, "efficiency_of_an_ideal_solar_cell_0.5_μm_thick_by_direct_absorption_percent": 0.5}, "ground_state": {"method": "r²SCAN+rVV10", "program": "dft", "energy_above_hull_meV_per_atom": 49, "magnetic_order": "none"}, "notes_on_the_results": {"notes": ["Every transition is moved up by 0.37 eV, which makes the least direct gap 2.72 eV, as in HSE06. That is also its band gap.", "The transition across r²SCAN+rVV10's least direct gap, at Γ, is forbidden or nearly so: its Kane energy 2|p|²/m is under 0.01 eV. The first transition at that point whose mean Kane energy is 1 eV or more lies 0.87 eV higher.", "Direct absorption that is under 1 per μm, but can still matter in a thick piece, begins at the least direct gap of 2.72 eV.", "Some polarisation reaches 1 per μm at 3.61 eV, and at 3.84 eV all of them do, a spread of 0.22 eV. By axis, it is first reached at 3.61 eV along a, 3.84 eV along b and 3.77 eV along c.", "Up to 10 eV, the mean ε₂, smoothed, has a peak of 20 at 5.5 eV.", "The mean index rises by 0.1151 from 656 to 486 nm, for an Abbe number of 13.8, which doesn't count, since the crystal absorbs at or near those wavelengths.", "Sunlight (AM1.5G) offers 3.8 mA/cm² above the band gap of 2.72 eV, of which a film 500 nm thick on a mirror, with no reflection at its front, absorbs 0.3. With only the radiative loss of a perfect absorber with that gap, a film's efficiency would be 0.5%.", "Spin–orbit coupling, which is left out, narrows the least direct gap by 0.24 eV, and may move the onsets by as much."]}, "run_times": {"this_property": ["HSE06 single point with band energies (8 atoms, 54 k-points, bands at 3 k-points): 15 s on 16 vCPUs (AMD EPYC).", "r²SCAN+rVV10 single point with independent-particle optics, 2 runs (8 atoms, 80 k-points): 14 s (1 k-point for the optics, 16 empty bands) and 2.0 min (40 empty bands) on 4 vCPUs (AMD EPYC).", "Together these used 13 vCPU-minutes."]}}